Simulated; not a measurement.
{"formula": "Sr6ZrO8", "space_group": "Fm-3m", "property": "point defect", "of": {"defect": "Nb on Zr's site"}, "method": {"name": "HSE06 supercell at one k-point, with the atoms held where r²SCAN left them after a search in PBEsol, and corrected for its size", "program": "VASP 6.6.1, with our DFT code for the band gap and the permittivities, and pydefect 0.10.1 for the correction", "known_error": "Twenty donors' levels were 0.13 eV from measured ones on average, but the eight deeper than 0.1 eV were 0.3 off and the worst 1.2."}, "notes": ["VASP then ran HSE06 on five of the defect's structures and on the perfect cell, with the atoms held. Those are the states that were stable in r²SCAN or might become so, with any other spin that lay lowest in PBEsol but that neither of the two could hold, and the hybrid hasn't tested any other charge. The valence-band top is the perfect cell's highest level, moved by r²SCAN's step from its k-point to the true top, and the gap of 5.3 eV is HSE06's by our DFT code.", "Each charge's spin was chosen at a k-point that splits degenerate levels, and in PBEsol unless another came close there, so a higher one may be the true one. Only the nearest neighbours are listed, so longer bonds may be left out.", "The remaining notes are on the crystal's structure and ground state.", "The gap in r²SCAN is typically 20 to 30% too narrow, by our tests."], "caution": "Some of these results are doubtful; see the notes after them.", "structure": {"cell": {"a": 10.145}, "sites": [["Sr", "24d", 0, 0.25, 0.25], ["Zr", "4a", 0, 0, 0], ["O", "8c", 0.25, 0.25, 0.25], ["O", "24e", 0.211, 0, 0]], "relaxed_in": "r²SCAN", "starting_structure": "a calculated one from the Alexandria database"}, "values": {"host_band_gap_eV": 5.3, "stable_charges": [1, 0, -1, -2], "transition_levels": [{"charges": "+1/0", "above_valence_band_eV": 4.31, "below_conduction_band_eV": 0.99}, {"charges": "0/-1", "above_valence_band_eV": 4.98, "below_conduction_band_eV": 0.32}, {"charges": "-1/-2", "above_valence_band_eV": 5.28, "below_conduction_band_eV": 0.02}]}, "ground_state": {"method": "r²SCAN", "program": "our DFT code", "energy_above_hull_meV_per_atom": 19, "magnetic_order": "none"}, "notes_on_the_results": {"notes": ["Charges from +1 to −3 were calculated, in a supercell of 60 atoms whose images lie 10.1 Å apart. There, at one mean-value k-point, away from Γ, VASP relaxed 18 defect structures with PBEsol, and then, with r²SCAN, the best at each charge that the defect held. A relaxation stops, often at its first step in the second functional, once it is predicted to gain under 4 meV more in the first or 8 meV in the second, and that gain is counted. One that runs out of steps may have up to 50 meV left. The size correction (after Kumagai and Oba) uses a static permittivity of 13.7.", "As the Fermi level rises through the gap, the defect's charge goes from +1 to 0, then −1, then −2. (+1/0) lies 4.31 eV above the valence-band top and 0.99 eV below the conduction-band bottom. (0/−1) lies 4.98 eV above the valence-band top and 0.32 eV below the conduction-band bottom. (−1/−2) lies 5.28 eV above the valence-band top and 0.02 eV below the conduction-band bottom.", "Counting from the valence-band top, the study from r²SCAN's energies, in the same gap, has (+1/0) at 4.41 eV; (0/−1) at 4.91 eV; (−1/−2) at 5.19 eV.", "At a charge of +1, it has 6 O at 2.05 Å, where Zr had 6 O at 2.14 Å. At a charge of 0, with one unpaired electron and 86% of the atoms' spin on one Nb, it has 6 O at 2.05 to 2.17 Å, where Zr had 6 O at 2.14 Å. At a charge of −1, with two unpaired electrons and 90% of the atoms' spin on one Nb, it has 6 O at 2.16 to 2.23 Å, where Zr had 6 O at 2.14 Å. At a charge of −2, with three unpaired electrons and 90% of the atoms' spin on one Nb, it has 6 O at 2.32 Å, where Zr had 6 O at 2.14 Å.", "In HSE06 some of the charge is in a band at a charge of −3, so that state is left out.", "Where Nb has a partly filled d or f shell, its levels are less sure, since its structures and spins come from semilocal functionals, and a hybrid too can misplace such a shell. That near the conduction-band bottom, and at so high a charge, (−1/−2) may not lie in the gap at all, given the error of the correction for the cell's size.", "HSE06 often makes so wide a gap too narrow, by a few tenths of an eV or, in the widest, by over 2 eV, so levels may lie further from one edge or both than is given, and one just inside the true gap may be missed."]}, "run_times": {"this_property": ["Our DFT code, r²SCAN single point (15 atoms, 4×4×4 k-mesh): 7 s on 4 vCPUs (Intel Xeon 6975P-C).", "Our DFT code, HSE06 single point with band energies (15 atoms, 3×3×3 k-mesh, bands at 1 k-point): 19 s on 16 vCPUs (AMD EPYC).", "Our DFT code, r²SCAN single point with band energies (15 atoms, 4×4×4 k-mesh, bands at 4 k-points): 6 s on 4 vCPUs (Intel Xeon).", "Our DFT code, r²SCAN DFPT Γ-point phonons, permittivity and Born charges with their ground state (15 atoms, 4×4×4 k-mesh, further k-points of its own for the field's response): 73 s on 4 vCPUs (AMD EPYC 9R45).", "pydefect, finite-size charge corrections, 25 runs: 2 to 3 s each on 4 vCPUs, summing to 51 s.", "Its runs, timed or not, include those on the perfect crystal, and the semilocal search for the defect's structures."]}}